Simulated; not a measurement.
{"step": "AlHI* → AlH* + I*", "face": "γ-TiAl(110)", "about": "Part of a network of reactions for the thermal atomic layer deposition of TiAl on itself. The slab was cut from the crystal at rev-vdW-DF2's lattice (a = 2.808, c = 4.064 Å), and is 8.4 Å thick, with its lowest 57% of atoms held and Al outermost. Its indices are those of the usual four-atom cell, whose a is √2 times that one. In rev-vdW-DF2 it had the lowest surface energy, by only 1 to 3%, of 8 endings of 5 low-index faces that aren't polar, each in its smallest cell, at chemical potentials midway between those of the film's equilibria with its two neighbouring solids. In rev-vdW-DF2's tests of this slab with Cl, CO and an adatom, a finer k-mesh than the energies' moved an energy of adsorption by up to 0.02 eV (1.3%), a wider cell (where the site was the same) by 0.02 eV (1.4%), and more held layers by 0.09 eV (6.0%), where the percentages are of those energies' mean size. The film is taken to be this form of the crystal, though it may grow in another, or be amorphous. The clean slab has no moment in rev-vdW-DF2, but r²SCAN+rVV10 has a magnetic state that is 5 meV an atom lower, which isn't used.", "method": "Plane-wave PAW DFT in our DFT code. rev-vdW-DF2 made the structures and vibrations, from starts that learned potentials proposed, and r²SCAN+rVV10, optB88-vdW and RPBE are single points on those structures. optB88-vdW is close kin to rev-vdW-DF2, so their agreement shows little, and RPBE has no dispersion, so it binds large fragments too weakly. A star marks what is adsorbed. Each fragment is alone in its cell on a clean face, where a film that grows is crowded and rough. Energies are electronic, with no zero-point energy unless they say so. The slab is Al48Ti36, with its lowest 48 atoms held, in a cell of 1.37 nm² by 25 Å, with a dipole correction. Its k-mesh is 2×2 shifted for structures and 3×3 for energies, which are extrapolated from a Gaussian smearing of 0.2 eV. Each energy had a search for lower electronic states. rev-vdW-DF2's also tested for a magnet, and the other methods have spin only where it found one. Wavenumbers are with the slab held still, so by the reduced mass the stretch of a bond to one of its atoms is too low, by up to about half where that atom is much the lighter. Reactants and products are each at their lowest found, and apart, from runs that aren't among those timed here. Atoms count as bonded within 1.22 times the sum of their covalent radii plus 0.1 Å, and hollows of different stacking aren't told apart.", "search": "The learned potential PET-MAD began 18 scans and 40 guesses with the bonds half made, and refined the lowest, which it also tried at 24 other places. Another learned potential climbed from 32 copies of the lowest tops. DFT tried 3 of the lowest paths, and a lower one may exist. Moves between sites and conformers are taken to be faster than the step. One calculator jumped between all these structures, which is the likely cause of any warning on its trajectory's energy.", "known_errors": ["Against 15 barriers of small molecules on Ru, Rh, Ir and NiAl, derived from measurements (three are those of functionals that match molecular beams, one of them RPBE), the mean absolute error was 0.41 eV (46% of the mean size) in rev-vdW-DF2, 0.50 (55%) in r²SCAN+rVV10, 0.35 (39%) in optB88-vdW and 0.16 (18%) in RPBE. On average rev-vdW-DF2 put the 7 from the gas 0.56 eV (77%) too low, the 5 splittings on the surface 0.29 eV (31%) too low and the 3 recombinations 0.28 eV (22%) too high. In rev-vdW-DF2, 29 differences between them of over 0.2 eV (0.87 on average) were 58% off, and 86% had the right sign. So rev-vdW-DF2 missed our pass mark (0.2 eV and 25%, with differences under 50% off and 85% right in sign). RPBE met it. Trends between faces are barely tested. No measured case had a halogen, a precursor or a large ligand, or was on Mo or a silicide.", "In all 26 whole reactions that were checked against tabulated enthalpies (of metal halides, carbonyls and RuO₄), all four methods put the way from the gaseous precursor to the film too far uphill, by a mean 1.6 to 1.9 eV a molecule (47% to 57% of the mean size). Their spread doesn't show this error, and how it's shared among the steps is unknown.", "A random 162 steps were searched again on PET-MAD alone, about three times as hard and from another seed. In rev-vdW-DF2 its top was over 0.1 eV lower (about 14% of a typical barrier) in 24, and that much higher in 11. Only 10 of the lower ones were converged saddles that lead to the products, and those were at most 0.5 eV lower.", "As a test of the program alone, VASP made r²SCAN+rVV10 single points on the same structures for 1099 steps of smaller fragments without spin. Its barriers differed from our DFT code's by a mean 0.004 eV (0.6% of their mean size), and by at most 0.03."], "outcome": "The top is a saddle that was converged on DFT's forces, with a negative curvature along its mode. DFT relaxations from its two sides gave the structures before and after it. Those could stop at 0.05 eV/Å, so either may be a shelf and no true minimum.", "top_above_the_reactants_eV": {"rev-vdW-DF2": 0.13, "r²SCAN+rVV10": 0.2, "optB88-vdW": 0.13, "RPBE": 0.2, "range": "0.07 eV, 42% of their mean size (0.07 eV without RPBE)"}, "reaction_energy_eV": {"rev-vdW-DF2": 0.08, "r²SCAN+rVV10": 0.13, "optB88-vdW": 0.08, "RPBE": 0.16, "range": "0.08 eV, 71% of their mean size (0.05 eV without RPBE)", "signs": "agree"}, "rates": {"about": "By transition-state theory, at kT/h over the highest in free energy of the top and the two sides, with no tunnelling, diffusion or count of equivalent paths. Where two fragments meet, a constant is per site, and is to be multiplied by both coverages. The adsorbate's atoms vibrate harmonically on a rigid slab, with imaginary modes and those under 50 cm⁻¹ raised to that, which understates the entropy of what is loosely bound.", "°C": [200, 300, 400], "forward": {"rev-vdW-DF2_zero_point_change_to_the_top_eV": -0.03, "rev-vdW-DF2_prefactor_over_the_top_at_300_°C_per_s": "4.3e+12", "log10_rate_constant_per_s": {"rev-vdW-DF2": [11.5, 11.7, 11.9], "r²SCAN+rVV10": [10.8, 11.1, 11.4], "optB88-vdW": [11.4, 11.7, 11.9], "RPBE": [10.7, 11.1, 11.3], "range": [0.8, 0.6, 0.6], "range_without_RPBE": [0.7, 0.6, 0.5]}}, "backward": {"rev-vdW-DF2_zero_point_change_to_the_top_eV": 0.0, "rev-vdW-DF2_prefactor_over_the_top_at_300_°C_per_s": "1.3e+12", "log10_rate_constant_per_s": {"rev-vdW-DF2": [11.5, 11.6, 11.7], "r²SCAN+rVV10": [11.4, 11.6, 11.6], "optB88-vdW": [11.6, 11.7, 11.7], "RPBE": [11.6, 11.7, 11.8], "range": [0.2, 0.1, 0.2], "range_without_RPBE": [0.2, 0.1, 0.1]}}}, "in_rev-vdW-DF2": {"apart": {"AlHI*": "Al to 4 Al and 1 Ti; H to 1 Al", "AlH*": "Al to 4 Al and 1 Ti", "I*": "I to 2 Al"}, "along_the_path": {"before": {"eV_against_the_top_on_the_structures_mesh": -0.04, "parting_Al1–I3_Å": 2.83, "bonded": "Al to 4 Al and 1 Ti; I to 1 Al"}, "top": {"eV_against_the_top_on_the_structures_mesh": 0.0, "parting_Al1–I3_Å": 3.22, "bonded": "Al to 4 Al and 1 Ti; I to 1 Al"}, "after": {"eV_against_the_top_on_the_structures_mesh": -0.09, "parting_Al1–I3_Å": 3.88, "bonded": "Al to 4 Al and 1 Ti; I to 2 Al"}}, "at_the_top": {"bonds_to_the_slab_Å": {"Al1–Ti(s)": [2.6], "Al1–Al(s)": [2.83, 2.86, 2.86, 2.88], "I3–Al(s)": [2.71]}, "own_bonds_Å": {"Al1–H2": 1.59, "Al1–I3": 3.22}, "bader_charge_e": -0.74, "bader_charges_e": {"Al1": 0.63, "H2": -0.69, "I3": -0.69}, "work_function_eV": {"clean": 4.29, "with_it": 4.68}, "d_band_centre_of_the_bonded_atoms_when_clean_eV": 1.13, "largest_move_of_a_slab_atom_Å": 0.19, "wavenumbers_cm-1": "28i 22 85 110 185 255 354 479 1847", "structure_Å": "Al1 0.00 0.00 1.28; H2 -0.32 0.46 2.77; I3 1.91 -2.16 2.71; Ti(s) 0.02 -0.06 -1.32; Al(s) -2.13 -1.44 0.00; Al(s) 2.17 -1.45 0.11; Al(s) -2.16 1.34 -0.03; Al(s) 2.12 1.36 -0.01"}}, "run_times": ["a search for a fragment's poses with the learned potential PET-MAD (87 atoms): 263 s on 16 vCPUs (Intel Xeon).", "a search for a step's saddles with the learned potential PET-MAD (87 atoms): 924 s on 16 vCPUs (AMD EPYC).", "rev-vdW-DF2 search for a saddle and its ends in our DFT code, with the learned potential PET-MAD choosing the steps, 2 runs (87 atoms): 367 to 768 s each on 16 vCPUs (AMD EPYC, Intel Xeon).", "rev-vdW-DF2 relaxation of a slab in our DFT code (84 atoms): 24 s on 16 vCPUs (AMD EPYC).", "rev-vdW-DF2 single point on a slab in our DFT code, with a search for lower electronic states, 3 runs (84 to 87 atoms): 22 to 267 s each on 16 vCPUs (AMD EPYC).", "r²SCAN+rVV10 single point on a slab in our DFT code, with a search for lower electronic states, 2 runs (84 to 87 atoms): 85 to 119 s each on 16 vCPUs (AMD EPYC).", "optB88-vdW single point on a slab in our DFT code, with a search for lower electronic states, 2 runs (84 to 87 atoms): 35 to 53 s each on 16 vCPUs (AMD EPYC).", "RPBE single point on a slab in our DFT code, with a search for lower electronic states, 2 runs (84 to 87 atoms): 26 to 43 s each on 16 vCPUs (AMD EPYC).", "searches for saddles and their ends with a learned potential, and not DFT (87 atoms): 18 s on one shared H100.", "rev-vdW-DF2 force constants of an adsorbate by finite differences in our DFT code (87 atoms): 227 s on 16 vCPUs (AMD EPYC)."]}